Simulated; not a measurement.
{"formula": "La2Ir3Sn5", "space_group": "Cmc2_1", "property": "Bader charges", "method": {"name": "r²SCAN, with Bader's analysis of the density", "program": "our DFT code", "known_error": "In our tests on over 100 crystals, our DFT code's and VASP's mean charges of an element differed by 0.01 e in the median, and by about 0.3 e at most, in perchlorates, where our DFT code's match a calculation with all the electrons."}, "notes": ["Sites are numbered by element in the order of the structure's list, and are given only where an element's atoms differ by 0.05 e or more.", "A Bader charge is not an oxidation state: in a salt it's usually smaller, and in an alloy it also counts how the atoms share the space.", "Our own script averages the atoms' charges, and gives any maximum of the density on a bond between two like atoms of a non-metal or metalloid to those atoms.", "Electrons between the atoms, as in an electride, count as an atom's unless the density has a maximum there.", "The values leave out spin–orbit coupling."], "caution": "The crystal's structure or ground state is in some doubt; see the notes after the results.", "structure": {"cell": {"a": 4.527, "b": 26.799, "c": 7.356}, "sites": [["La", "4a", 0, 0.0244, 0], ["La", "4a", 0, 0.3272, 0.0278], ["Ir", "4a", 0, 0.1068, 0.7462], ["Ir", "4a", 0, 0.2766, 0.5353], ["Ir", "4a", 0, 0.4484, 0.7828], ["Sn", "4a", 0, 0.0968, 0.3745], ["Sn", "4a", 0, 0.2059, 0.8264], ["Sn", "4a", 0, 0.2104, 0.2441], ["Sn", "4a", 0, 0.3779, 0.4962], ["Sn", "4a", 0, 0.4508, 0.1627]], "relaxed_in": "r²SCAN", "starting_structure": "a calculated one from the Alexandria database"}, "values": {"mean_charges_e": {"La": 1.48, "Ir": -1.48, "Sn": 0.3}, "charges_of_unlike_sites_e": {"Ir1": -1.51, "Ir2": -1.43, "Ir3": -1.5, "Sn1": 0.22, "Sn2": 0.41, "Sn3": 0.19, "Sn4": 0.44, "Sn5": 0.21}, "mean_basin_volumes_Å3": {"La": 21.1, "Ir": 25.1, "Sn": 21.1}}, "ground_state": {"method": "r²SCAN", "program": "our DFT code", "energy_above_hull_meV_per_atom": 0, "magnetic_order": "none"}, "notes_on_the_results": {"notes": ["The remaining notes are on the crystal's structure and ground state.", "Learned potentials relaxed some other structures of this formula and put them higher, and DFT didn't calculate them, so one may still be lower."]}, "run_times": {"this_property": ["Our DFT code, r²SCAN single point with Bader charges (20 atoms, 288 k-points): 97 s on 16 vCPUs (Intel Xeon)."]}}